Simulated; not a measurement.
{"what": "the F 1s and C 1s XPS lines at a defect", "defect": "one of the stack's own C–C bonds", "passivant": "2 F", "place": "1.1 Å into the 4H-SiC from interface 1, the Si face, (0001), of 4H-SiC under SiO₂", "stack": "SiO₂ on the polar faces of 4H-SiC (model 4)", "series": ["XPS lines: the passivants of one bond (at C155–C169, one of the stack's own C–C bonds) in a stack of SiO₂ on the polar faces of 4H-SiC (model 4), by the passivant"], "model": "The clean cell has 280 atoms and is 11.1 × 11.1 Å in the plane. It repeats 15 Å of 4H-SiC and 11 Å of amorphous SiO₂, with no vacuum. In the plane the 4H-SiC has r²SCAN's lattice constant (a = 3.078 Å). The film is one small, fully bonded network of about 2.3 g/cm³, which stands in for the glass. Interface 1 has 11 Si–O bonds to the film, with one C adatom on a hollow between three Si (the H3 site) and one C atom on a Si site of the top plane. Interface 2 has six C–Si and three C–O bonds to the film. The cell is one of 48 networks that were annealed by switching bonds under a model of springs, with eight H atoms on chosen sorts of site. The learned potential PET-MAD relaxed the lowest, and r²SCAN chose among eight for a low energy, a clean gap, a small field in the channel and a usual density. The cell was aged until 47 anneals and pushes with PET-MAD proposed nothing that r²SCAN put 0.01 eV lower. r²SCAN then relaxed its atoms and its period. A real interface has many local structures, and this is only one.", "method": "XPS binding energies by ΔSCF in VASP 6.6.1, with plane waves to 420 eV and PAW potentials, in the screened hybrid HSE06, the meta-GGA r²SCAN and the GGA PBEsol, each self-consistent. A binding energy is the total energy with one core electron taken from one atom, less the ground state's, with the atoms held. The valence electrons relax about the hole. The hole is spherical and has no spin, and the other core electrons are frozen, so there are no multiplets, spin–orbit splittings, satellites or widths. The structures were relaxed beforehand in our DFT code's HSE06. The runs have the one k-point (¼, ¼, ¼). The electron leaves the cell, and the hole's periodic images are removed by this study's own solution of Komsa and Pasquarello's model, with the layers' calculated optical permittivities. That leaves a lone hole at its nearest interface, with the thick layer on each side going on for ever, and with any layer of under 8.5 Å between them as it is. No layer has free carriers. The defect has the lowest form that a search found near its site, from starts that were built by rule or proposed by learned potentials. It's named as it was built, and its bonds show what it became. Only a few of the added and near atoms have a hole. Most near ones were picked for a bond to an added atom or for the largest change of their potential in our DFT code, so they aren't typical. Each charge has the spin that a search for lower electronic states found in our DFT code, and keeps it with the hole. Of the charges that stayed at the defect, those given are up to three that HSE06 has lowest as the Fermi level crosses the gap of 4H-SiC, with the one at its top, and the neutral one of a bare O vacancy. None under −4 was tried, and those over +4 only for some impurities and added protons. The defect's own images are removed by that model too, with static permittivities, and its cell is lined up with the clean stack at the far atoms. The PAW files are C, F, H, O and Si_GW. VASP's warning from BRMIX comes once, as a charged cell's run starts from neutral atoms' densities, and is harmless there. Where mixing didn't settle, a run went on by direct minimisation, and any error from FEXCP is that first try's.", "known_errors": "Against measurements, this study's HSE06 values (r²SCAN's at metals) were off on average by 0.32 eV (28.4%) in 55 shifts of atoms at interfaces or defects (with the right sign in 50 of the 51 of 0.3 eV or more), 0.33 eV (12.1%) in 16 shifts between layers (with the right sign in 16 of the 16 of 0.3 eV or more) and 0.42 eV (42% of a typical shift of 1 eV) in 38 lines counted from another element's or from a metal's Fermi level. Our marks are 25% with nine right signs in ten for each of the first two groups, and 0.5 eV for the third. By those, the first misses. Without GeO₂'s values, whose miss led us to change Ge's PAW file, the first group was 0.29 eV (26.6%) off, and the first misses. 49 more measured values have no calculated one. A measured peak's assignment to a bonding is itself often inferred, and some were measured on another shell, as Ga's and Ge's 3d. As a test of the frozen core, HSE06's shifts between gas molecules were set against all-electron ΔSCF in PySCF: F 1s was, on average over 9 shifts, 0.05 eV (3%) off, mostly too large; C 1s was, on average over 6 shifts, 0.09 eV (2%) off, mostly too large. In r²SCAN, a cell of twice the area moved six shifts in three clean stacks by up to 0.04 eV (4% of a shift of 1 eV), and a 4 × 4 mesh of k-points by up to 0.01. A shift between two layers includes this model's interface dipole. Its error can only be judged from the band offsets, which have the functional's own error too. In our DFT code's HSE06 its barrier for holes from 4H-SiC into amorphous SiO₂, at its (0001) face, is 0.30 eV (11%) under the median of 4 laboratories' measurements, which span 1.1 eV. Over this study's defects the size checks average 0.02, 0.03 and 0.07 eV at charges 0, ±1 and ±2 (about 9, 3 and 6% of the initial-state changes), though far-reaching forms have none. At ±3 and ±4, where few have one, the correction for the defect's images averages 0.4 eV (25%). No higher charge has one, so those are the least sure. ", "notes": ["With the defect in charge +1, the passivant has left the defect's own atoms, and bonds to Si172 and H183; the named bond is still whole, and another has broken; the stack's own bond C169–H183 has broken.", "With the defect in charge 0, the named bond is still whole, and another has broken; the stack's own bond C169–H183 has broken.", "With the defect in charge −2, the passivant has left the defect's own atoms, and bonds to Si172 and Si214.", "An unpaired electron splits the lines of the atoms that it lies on, and the values are of the mean.", "No value is given where the hole pulls an empty level under the filled ones, and draws electrons into it, which sudden photoemission need not do. That is so in r²SCAN and PBEsol for F281 in charge +1, C169 in charge +1 and C155 in charge +1.", "No value is given where it wasn't run, as r²SCAN's hole had drawn electrons into an empty level. That is so in HSE06 for C169 in charge +1 and C155 in charge +1."], "conventions": "A shift is positive where the binding energy is higher, and counts from a layer's mean line in the clean stack: C 1s from that of the 4H-SiC. A mean line is that of the layer's regular inner atoms, with their mean initial state and the mean screening of up to three of them. A shift's initial-state part is that of the core's Kohn–Sham level in the ground state, and its final-state part is the rest, which comes from how the hole is screened. Each binding energy is calculated as a difference from the same line in a gas, and put on an absolute scale by the measured F 1s at 694.23 eV in HF (as given in Huang, J. Chem. Theory Comput., 20, 7990, 2024) and C 1s at 290.91 eV in CH₄ (as given in Huang, J. Chem. Theory Comput., 20, 7990, 2024). A shift uses no measured value. The valence edge of 4H-SiC is its bulk's, at the layer's middle in the clean stack, in each functional's own bands, and a crystal's includes spin–orbit coupling. Its distance from this cell's last filled level is our DFT code's, with r²SCAN's for PBEsol. A measurement from the Fermi level is higher by that level's height over the edge. An IAO charge is an atom's charge in our DFT code's intrinsic atomic orbitals, in HSE06, without the hole. Atoms keep their numbers in the clean stack. A depth counts from the plane that divides two layers, which an interface's own atoms can lie on either side of. Interface 1 is the Si face, (0001), of 4H-SiC under SiO₂. Interface 2 is the C face, (000-1), of 4H-SiC under SiO₂. Added atoms follow the last. A change is an atom's binding energy with the defect, less its own in the clean stack. Places in Å count from the defect's centre, with z across the layers.", "mean_lines_of_the_clean_stack": [{"line": "C 1s", "layer": "4H-SiC", "inner_atoms": 60, "of_which_a_hole_counts_in_the_mean": 1, "shift_eV": "the zero", "C 1s binding energy from the valence edge of 4H-SiC, eV": {"HSE06": 281.5, "r²SCAN": 281.8, "PBEsol": 282.25}, "standard_deviation_of_their_initial_state_shifts_in_PBEsol_eV": 0.08, "slope_of_the_layer's_initial_state_shifts_along_z_in_PBEsol_eV_per_nm": -0.07, "part of the line that is screening by the other layers, in the continuum model, eV": 0.04}], "the_same_atoms_in_the_clean_stack": [{"atom": "C169", "place": "0.9 Å into the 4H-SiC from interface 1", "bonds_angstrom": {"H183": 1.092, "C152": 1.638, "C153": 1.638, "C155": 1.641}, "iao_charge": -0.1, "C 1s shift, eV": {"HSE06": 2.77, "r²SCAN": 2.78, "PBEsol": 2.57}, "parts_of_PBEsol's_shift_eV": {"initial_state": 2.16, "final_state": 0.41}}, {"atom": "C155", "place": "1.3 Å into the 4H-SiC from interface 1", "bonds_angstrom": {"C169": 1.641, "Si173": 1.91, "Si140": 1.923, "Si172": 1.94}, "iao_charge": -0.79, "C 1s shift, eV": {"HSE06": 0.75, "r²SCAN": 0.73, "PBEsol": 0.7}, "parts_of_PBEsol's_shift_eV": {"initial_state": 0.6, "final_state": 0.1}}], "with_the_defect": [{"charge": "+1", "net_spin_moment_mu_B": 1, "hirshfeld_spins_in_dft's_HSE06": {"C155": 0.52}, "Fermi levels at which our DFT code's HSE06 has it lowest of the charges that stayed at the defect, in eV over the valence edge of 4H-SiC where that layer comes nearest, in a gap of 3.13 eV": [0.09, 0.25], "place": "0.1 Å into the 4H-SiC from interface 1", "new_bonds_angstrom": {"Si172–F281": 1.61, "H183–F282": 0.94}, "broken_bonds_angstrom": {"C155–Si172": 2.99, "C169–H183": 3.6}, "atoms_with_a_hole": [{"atom": "F281", "which": "added", "place": "0.3 Å into the amorphous SiO₂ from interface 1", "bonds_angstrom": {"Si172": 1.608}, "iao_charge": -0.5, "F 1s binding energy from the valence edge of 4H-SiC, eV": {"HSE06": 684.58}}, {"atom": "F282", "which": "added", "place": "2.2 Å into the amorphous SiO₂ from interface 1", "bonds_angstrom": {"H183": 0.938}, "iao_charge": -0.5, "F 1s binding energy from the valence edge of 4H-SiC, eV": {"HSE06": 684.63, "r²SCAN": 685.15, "PBEsol": 685.18}}, {"atom": "C169", "which": "1.4 Å from the defect's centre", "place": "1.3 Å into the 4H-SiC from interface 1", "bonds_angstrom": {"C155": 1.446, "C153": 1.486, "C152": 1.544}, "bond_angles_degrees": [111, 122, 124], "iao_charge": 0.24}, {"atom": "C155", "which": "1.7 Å from the defect's centre", "place": "1.5 Å into the 4H-SiC from interface 1", "bonds_angstrom": {"C169": 1.446, "Si140": 1.887, "Si173": 1.934}, "bond_angles_degrees": [109, 112, 130], "iao_charge": -0.5}], "near_atoms_angstrom": {"F281": [1.28, -0.14, 0.34], "C169": [-0.8, 0.23, -1.16], "C155": [0.49, 0.82, -1.44], "C152": [-1.03, -1.3, -1.22], "C153": [-1.88, 1.23, -1.28], "H183": [-0.61, -1.68, 1.88], "F282": [-0.97, -0.91, 2.27], "Si172": [2.63, -0.85, -0.19], "Si173": [1.32, 2.41, -0.71], "O233": [1.21, 2.49, 0.91], "O246": [0.27, -2.87, 1.08], "C154": [1.98, -2.33, -1.14], "O280": [1.49, 0.35, 3.0], "Si140": [0.99, 0.64, -3.26], "O234": [3.22, -0.97, 1.32], "O264": [-2.89, -2.04, 0.9], "O249": [-0.96, 1.58, 3.22], "Si137": [-1.08, -1.54, -3.21], "C158": [0.13, 3.65, -1.34], "C124": [-0.69, 0.14, -3.89], "Si138": [-1.95, 1.37, -3.25], "Si190": [0.31, 0.89, 3.99], "O229": [-0.41, -0.22, 4.88]}, "PBEsol's initial-state changes of the near atoms' lines, with no hole, eV": {"C169 1s": 1.49, "C155 1s": 1.09, "C152 1s": 1.12, "C153 1s": 0.81, "Si172 2p": 0.84, "Si173 2p": 0.69, "O233 1s": 0.47, "O246 1s": 0.98, "C154 1s": 0.61, "O280 1s": 0.2, "Si140 2p": 0.55, "O234 1s": 0.15, "O264 1s": 0.36, "O249 1s": 0.17, "Si137 2p": 0.75, "C158 1s": 0.45, "C124 1s": 0.45, "Si138 2p": 0.74, "Si190 2p": 0.29, "O229 1s": 0.09}}, {"charge": "0", "net_spin_moment_mu_B": 0, "Fermi levels at which our DFT code's HSE06 has it lowest of the charges that stayed at the defect, in eV over the valence edge of 4H-SiC where that layer comes nearest, in a gap of 3.13 eV": [0.26, 1.8], "place": "0.4 Å into the 4H-SiC from interface 1", "new_bonds_angstrom": {"C155–H183": 1.08, "C169–F282": 1.39, "Si172–F281": 1.61}, "broken_bonds_angstrom": {"C155–Si172": 2.98, "C169–H183": 2.05}, "atoms_with_a_hole": [{"atom": "F281", "which": "added", "place": "0.4 Å into the amorphous SiO₂ from interface 1", "bonds_angstrom": {"Si172": 1.606}, "iao_charge": -0.51, "F 1s binding energy from the valence edge of 4H-SiC, eV": {"HSE06": 684.06, "r²SCAN": 684.59, "PBEsol": 684.76}}, {"atom": "F282", "which": "added", "place": "0.4 Å into the amorphous SiO₂ from interface 1", "bonds_angstrom": {"C169": 1.394}, "iao_charge": -0.32, "F 1s binding energy from the valence edge of 4H-SiC, eV": {"HSE06": 683.78, "r²SCAN": 684.29, "PBEsol": 684.48}}, {"atom": "C169", "which": "bonded to the added F", "place": "1.0 Å into the 4H-SiC from interface 1", "bonds_angstrom": {"F282": 1.394, "C155": 1.549, "C153": 1.578, "C152": 1.637}, "iao_charge": 0.36, "C 1s shift, eV": {"HSE06": 4.65, "r²SCAN": 4.61, "PBEsol": 4.36}, "parts_of_PBEsol's_shift_eV": {"initial_state": 3.79, "final_state": 0.57}, "change_eV": {"HSE06": 1.89, "r²SCAN": 1.84, "PBEsol": 1.79}, "parts_of_PBEsol's_change_eV": {"initial_state": 1.63, "final_state": 0.16}}, {"atom": "C155", "which": "1.2 Å from the defect's centre", "place": "1.5 Å into the 4H-SiC from interface 1", "bonds_angstrom": {"H183": 1.078, "C169": 1.549, "Si140": 1.853, "Si173": 1.928}, "iao_charge": -0.7, "C 1s shift, eV": {"HSE06": 0.45, "r²SCAN": 0.47, "PBEsol": 0.38}, "parts_of_PBEsol's_shift_eV": {"initial_state": -0.03, "final_state": 0.41}, "change_eV": {"HSE06": -0.31, "r²SCAN": -0.26, "PBEsol": -0.32}, "parts_of_PBEsol's_change_eV": {"initial_state": -0.63, "final_state": 0.31}}], "near_atoms_angstrom": {"C155": [0.31, 0.32, -1.09], "C169": [-1.05, -0.19, -0.56], "F282": [-0.97, -0.18, 0.83], "H183": [0.94, -0.53, -0.9], "F281": [1.71, 0.04, 0.81], "Si173": [1.05, 1.94, -0.34], "C152": [-1.3, -1.76, -0.91], "C153": [-2.17, 0.86, -0.96], "O233": [0.87, 2.18, 1.27], "Si172": [2.5, -1.22, 0.21], "Si140": [0.66, 0.28, -2.91], "Si170": [-1.8, 2.64, -0.38], "C158": [-0.13, 3.22, -0.98], "O280": [1.17, -0.19, 3.31], "Si137": [-1.35, -1.95, -2.82], "C124": [-0.99, -0.26, -3.54], "Si138": [-2.24, 0.97, -2.86], "O234": [2.96, -1.63, 1.71], "Si167": [-3.88, 0.46, -0.26], "C160": [3.89, -0.52, -0.75], "Si192": [2.31, -1.34, 3.17], "Si175": [4.17, 1.28, -0.18], "O267": [3.92, 1.53, 1.44]}, "PBEsol's initial-state changes of the near atoms' lines, with no hole, eV": {"C155 1s": -0.63, "C169 1s": 1.63, "Si173 2p": 0.09, "C152 1s": 0.03, "C153 1s": -0.21, "O233 1s": -0.27, "Si172 2p": 0.42, "Si140 2p": -0.19, "Si170 2p": -0.04, "C158 1s": -0.1, "O280 1s": -0.02, "Si137 2p": 0.03, "C124 1s": -0.13, "Si138 2p": 0.02, "O234 1s": -0.18, "Si167 2p": -0.06, "C160 1s": 0.03, "Si192 2p": -0.14, "Si175 2p": 0.06, "O267 1s": 0.02}}, {"charge": "−2", "net_spin_moment_mu_B": 0, "Fermi levels at which our DFT code's HSE06 has it lowest of the charges that stayed at the defect, in eV over the valence edge of 4H-SiC where that layer comes nearest, in a gap of 3.13 eV": [1.81, 3.13], "place": "0.2 Å into the amorphous SiO₂ from interface 1", "new_bonds_angstrom": {"Si172–F281": 1.78, "Si214–F282": 1.68}, "atoms_with_a_hole": [{"atom": "F281", "which": "added", "place": "0.6 Å into the amorphous SiO₂ from interface 1", "bonds_angstrom": {"Si172": 1.784}, "iao_charge": -0.56, "F 1s binding energy from the valence edge of 4H-SiC, eV": {"HSE06": 681.76, "r²SCAN": 682.36, "PBEsol": 682.66}}, {"atom": "F282", "which": "added", "place": "2.4 Å into the amorphous SiO₂ from interface 1", "bonds_angstrom": {"Si214": 1.682}, "iao_charge": -0.61, "F 1s binding energy from the valence edge of 4H-SiC, eV": {"HSE06": 681.19, "r²SCAN": 681.78, "PBEsol": 682.06}}, {"atom": "C169", "which": "1.2 Å from the defect's centre", "place": "0.9 Å into the 4H-SiC from interface 1", "bonds_angstrom": {"H183": 1.084, "C153": 1.617, "C155": 1.653, "C152": 1.657}, "iao_charge": -0.1, "C 1s shift, eV": {"HSE06": 1.4, "r²SCAN": 1.42, "PBEsol": 1.31}, "parts_of_PBEsol's_shift_eV": {"initial_state": 0.9, "final_state": 0.41}, "change_eV": {"HSE06": -1.37, "r²SCAN": -1.35, "PBEsol": -1.26}, "parts_of_PBEsol's_change_eV": {"initial_state": -1.26, "final_state": 0.0}}, {"atom": "C155", "which": "2.1 Å from the defect's centre", "place": "1.3 Å into the 4H-SiC from interface 1", "bonds_angstrom": {"C169": 1.653, "Si173": 1.891, "Si140": 1.895, "Si172": 2.005}, "iao_charge": -0.79, "C 1s shift, eV": {"HSE06": -0.43, "r²SCAN": -0.44, "PBEsol": -0.39}, "parts_of_PBEsol's_shift_eV": {"initial_state": -0.47, "final_state": 0.08}, "change_eV": {"HSE06": -1.18, "r²SCAN": -1.16, "PBEsol": -1.09}, "parts_of_PBEsol's_change_eV": {"initial_state": -1.07, "final_state": -0.02}}], "near_atoms_angstrom": {"H183": [-0.44, 0.44, -0.03], "C169": [-0.39, 0.42, -1.11], "F281": [1.1, -0.83, 0.39], "C152": [-0.74, -1.15, -1.5], "C155": [1.16, 0.84, -1.49], "Si172": [2.5, -0.37, -0.62], "C153": [-1.51, 1.49, -1.58], "Si177": [0.51, -2.5, -0.78], "F282": [-1.88, -0.43, 2.21], "O246": [0.51, -3.07, 0.79], "O280": [1.53, 0.67, 2.76], "Si173": [1.69, 2.58, -0.97], "O234": [3.24, -0.18, 0.91], "O264": [-2.71, -1.92, 0.59], "C154": [2.24, -2.1, -1.45], "O225": [-3.21, 0.86, 0.71], "Si192": [2.71, -0.39, 2.42], "Si214": [-3.37, -0.64, 1.46], "O249": [-0.83, 1.96, 3.07], "Si140": [1.35, 0.86, -3.38], "O226": [2.1, -1.86, 2.64], "Si202": [1.78, -3.17, 1.77], "O271": [-4.05, -0.82, 2.95]}, "PBEsol's initial-state changes of the near atoms' lines, with no hole, eV": {"C169 1s": -1.26, "C152 1s": -0.96, "C155 1s": -1.07, "Si172 2p": -0.74, "C153 1s": -1.03, "Si177 2p": -0.73, "O246 1s": -1.25, "O280 1s": -1.01, "Si173 2p": -0.81, "O234 1s": -1.49, "O264 1s": -1.62, "C154 1s": -1.09, "O225 1s": -1.59, "Si192 2p": -1.07, "Si214 2p": -1.33, "O249 1s": -0.92, "Si140 2p": -0.78, "O226 1s": -0.99, "Si202 2p": -0.92, "O271 1s": -1.86}}], "agreement_of_the_functionals_on_the_changes": {"margin": 0.1, "all methods": {"on_each_atom's_sign": {"agree": 4, "disagree": 0}, "on_each_pair's_order": {"agree": 6, "disagree": 0}}, "r²SCAN against HSE06": {"on_each_atom's_sign": {"agree": 4, "disagree": 0}, "on_each_pair's_order": {"agree": 6, "disagree": 0}, "mean_difference": 0.01, "mean_absolute_difference_as_percent_of_the_mean_size": 2.9, "mean_absolute_difference_in_changes_between_atoms_as_percent_of_their_mean_size": 2.8}, "PBEsol against HSE06": {"on_each_atom's_sign": {"agree": 4, "disagree": 0}, "on_each_pair's_order": {"agree": 6, "disagree": 0}, "mean_difference": 0.0225, "mean_absolute_difference_as_percent_of_the_mean_size": 6.5, "mean_absolute_difference_in_changes_between_atoms_as_percent_of_their_mean_size": 6.9}}, "median minutes for one hole on 32 CPUs, with each functional starting from the last one's orbitals": {"PBEsol": 2.8, "r²SCAN": 4.2, "HSE06": 18.2}, "run_times": ["single points of the ground state in VASP, in PBEsol, then r²SCAN, then HSE06, 4 runs (280 to 282 atoms): 1,542 to 4,160 s each on 32 vCPUs (AMD EPYC, Intel Xeon).", "single points with a core hole in VASP, in PBEsol, then r²SCAN, then HSE06, 13 runs (280 to 282 atoms): 1,014 to 3,696 s each on 32 vCPUs (AMD EPYC, Intel Xeon).", "single points with a core hole in VASP, in PBEsol, then r²SCAN, 2 runs (282 atoms): 774 to 1,884 s each on 32 vCPUs (AMD EPYC, Intel Xeon)."]}